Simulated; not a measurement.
{"formula": "Li5TlO4", "space_group": "P4_2/nmc", "property": "point defect", "of": {"defect": "Li on Tl's site"}, "method": {"name": "r²SCAN supercell at one k-point, searched from several starting structures in PBEsol, corrected for its size, and set against HSE06's band edges", "program": "VASP 6.6.1, with our DFT code for the band edges and the permittivity, and pydefect 0.10.1 for the correction"}, "notes": ["Charges from +2 to −2 were calculated, in a supercell of 160 atoms whose images lie 9.4 Å apart. There, at one mean-value k-point, away from Γ, VASP relaxed 18 defect structures with PBEsol, and then, with r²SCAN, the best at each charge that the defect held. A relaxation stops, often at its first step in the second functional, once it is predicted to gain under 4 meV more in the first or 8 meV in the second, and that gain is counted. One that runs out of steps may have up to 50 meV left. The size correction (after Kumagai and Oba) uses a static permittivity of 9.1 to 12.4 by axis.", "Each charge's spin was chosen at a k-point that splits degenerate levels, and in PBEsol unless another came close there, so a higher one may be the true one. Only the nearest neighbours are listed, so longer bonds may be left out.", "The remaining notes are on the crystal's structure and ground state.", "The gap in r²SCAN is typically 20 to 30% too narrow, by our tests."], "caution": "Some of these results are doubtful; see the notes after them.", "structure": {"origin_choice": 2, "cell": {"a": 13.197, "c": 4.707}, "sites": [["Li", "2a", 0.75, 0.25, 0.75], ["Li", "2b", 0.75, 0.25, 0.25], ["Li", "4d", 0.25, 0.25, 0.1543], ["Li", "8f", -0.0113, 0.0113, 0.25], ["Li", "8f", 0.1204, 0.8796, 0.25], ["Li", "16h", 0.11, 0.1413, 0.6849], ["Tl", "8g", 0.25, 0.5231, 0.7113], ["O", "8g", 0.25, 0.1338, 0.9117], ["O", "8g", 0.25, 0.6359, 0.0238], ["O", "16h", 0.0101, 0.1143, 0.9699]], "relaxed_in": "r²SCAN", "starting_structure": "a measured one from the Crystallography Open Database"}, "values": {"stable_charges": null, "transition_levels": null, "formation_energy_with_fermi_level_at_valence_band_top_eV": null, "formation_energy_with_fermi_level_in_mid_gap_eV": null}, "ground_state": {"method": "r²SCAN", "program": "our DFT code", "energy_above_hull_meV_per_atom": 0, "magnetic_order": "none"}, "notes_on_the_results": {"notes": ["The band edges are HSE06's, by our DFT code, 3.3 eV apart. Aligned by the mean electrostatic potential, HSE06's valence-band top lies 0.77 eV below r²SCAN's, and its conduction-band bottom 0.30 eV above r²SCAN's, whose gap is 2.24 eV with the supercell's settings. These values leave out spin–orbit coupling, which hardly changes the ground state's gap. Unless it is said below, a deep level stays put while those edges move, so its depth changes by that edge's shift.", "The defect's levels aren't settled, since at a charge of +2 and +1 a run didn't finish or didn't settle.", "The study goes on without counting those runs of the defect, so none of the numbers below is settled. As the Fermi level rises through the gap, the defect's charge goes from +1 to 0, then −1, then −2. (+1/0) lies 0.78 eV above the valence-band top and 2.52 eV below the conduction-band bottom. (0/−1) lies 1.47 eV above the valence-band top and 1.83 eV below the conduction-band bottom. (−1/−2) lies 1.88 eV above the valence-band top and 1.42 eV below the conduction-band bottom.", "At a charge of −2, it has 4 O at 2.05 to 2.20 Å, where Tl had 4 O at 2.09 to 2.28 Å. At a charge of −1, with one unpaired electron and 48% of the atoms' spin on one O, it has 4 O at 2.05 to 2.13 Å, where Tl had 4 O at 2.09 to 2.28 Å. At a charge of 0, with two unpaired electrons and 77% of the atoms' spin on three O, it has 4 O at 2.00 to 2.13 Å, where Tl had 4 O at 2.09 to 2.28 Å, and lies 0.3 Å off the site. At a charge of +1, with three unpaired electrons and 77% of the atoms' spin on four O, it has 4 O at 2.00 to 2.11 Å, where Tl had 4 O at 2.09 to 2.28 Å.", "Formation energy, not settled: 3.00 eV with the Fermi level in mid-gap (2.40 eV at the valence-band top and −0.07 eV at the conduction-band bottom), under the conditions of growth that favour the defect most, with chemical potentials, counted from the elements at 0 K, of −2.42 eV for Li and −0.69 eV for Tl, in equilibrium with O₂ gas at 1000 K and 1 bar and solid Li₂O from the Materials Project. Under the conditions that favour it least, it costs 0.30 eV more. Where the energy is below zero, the defect would form until it had moved the Fermi level.", "At a charge of 0 the defect can capture an electron from the conduction-band bottom, which frees 1.83 eV. Its luminescence isn't settled, since the run at a charge of −1 with the atoms held didn't finish.", "At a charge of +2, +1 and 0 at least one starting structure didn't settle, or rearranged the whole cell, and is left out."], "on_the_method": {"known_error": "This sort of defect wasn't checked systematically, but donors' levels deeper than 0.1 eV were 0.4 eV from measured ones on average, and anion vacancies' 0.6 eV; formation energies were 0.5 eV off for Schottky and Frenkel pairs, nearly all in halides, and a like calculation of neutral oxygen vacancies was 0.8 eV off."}}, "run_times": {"this_property": ["Our DFT code, HSE06 single point with band energies (80 atoms, 12 k-points, bands at 2 k-points): 6.7 min on 32 vCPUs (Intel Xeon).", "Our DFT code, r²SCAN single point with band energies (80 atoms, 32 k-points, bands at 4 k-points): 31 s on 16 vCPUs (Intel Xeon).", "Our DFT code, r²SCAN DFPT Γ-point phonons, permittivity and Born charges with their ground state (80 atoms, 16 k-points, further k-points of its own for the field's response): 6.9 min on 16 vCPUs (Intel Xeon).", "pydefect, finite-size charge corrections, 15 runs: 2 to 5 s each on 4 vCPUs, summing to 49 s.", "Its runs, timed or not, include those on the perfect crystal, and any on an element, but not those behind its hull of competing phases."]}}